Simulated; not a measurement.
{"formula": "KFeCl3", "space_group": "Pnma", "property": "Bader charges", "method": {"name": "r²SCAN+U (U = 2.5 eV on Fe), with Bader's analysis of the density", "program": "our DFT code", "known_error": "In our tests on over 100 crystals, our DFT code's and VASP's mean charges of an element differed by 0.01 e in the median, and by about 0.3 e at most, in perchlorates, where our DFT code's match a calculation with all the electrons."}, "notes": ["A Bader charge is not an oxidation state: in a salt it's usually smaller, and in an alloy it also counts how the atoms share the space.", "Our own script averages the atoms' charges, and gives any maximum of the density on a bond between two like atoms of a non-metal or metalloid to those atoms.", "The remaining notes are on the crystal's structure and ground state.", "In our tests on five chlorides and bromides, the gap in r²SCAN with a U was up to 1.5 eV too narrow.", "r²SCAN+U can choose the wrong magnetic order, or give one to a crystal that really has none."], "caution": "The crystal's structure or ground state is in some doubt; see the notes after the results.", "structure": {"cell": {"a": 8.776, "b": 3.859, "c": 14.117}, "sites": [["K", "4c", 0.06, 0.25, 0.1732], ["Fe", "4c", 0.3363, 0.25, 0.9483], ["Cl", "4c", 0.2262, 0.25, 0.7954], ["Cl", "4c", 0.3237, 0.25, 0.5071], ["Cl", "4c", 0.478, 0.25, 0.099]], "relaxed_in": "r²SCAN+U (U = 2.5 eV on Fe)", "starting_structure": "a measured one from the Crystallography Open Database"}, "values": {"mean_charges_e": {"K": 0.87, "Fe": 1.36, "Cl": -0.74}, "mean_basin_volumes_Å3": {"K": 20.4, "Fe": 11.3, "Cl": 29.3}}, "ground_state": {"method": "r²SCAN+U", "program": "our DFT code", "energy_above_hull_meV_per_atom": 0, "magnetic_order": "antiferromagnetic", "kind_of_order_is_decided_in_this_method": false}, "notes_on_the_results": {"notes": ["The remaining notes are on the crystal's structure and ground state.", "An atom of Fe has a shortest bond of 2.36 Å, against 2.49 in the starting structure.", "The magnetic order is undecided, since the lowest states are too close to rank with confidence."]}, "run_times": {"this_property": ["Our DFT code, r²SCAN+U single point with Bader charges (20 atoms, 84 k-points, spin-polarised): 39 s on 16 vCPUs (AMD EPYC)."]}}